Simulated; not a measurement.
{"formula": "Bi4GeTe6S", "space_group": "P-3m1", "property": "phonon spectrum", "method": {"name": "harmonic phonons by finite displacements in r²SCAN+rVV10", "program": "The DFT code for the forces and phonopy 4.13 for the interpolation, with our own scripts for the force constants and sums", "known_error": "In our tests of r²SCAN on insulators without moments, the highest optical frequency at Γ, without any longitudinal shift, was typically 1.3% from the measured one (91 crystals) and the entropy at 298 K 1.2% (62), with nine in ten within about 6 and 4%, but one soft polar mode was 30% too low."}, "notes": ["The force constants are from frozen waves at 4 distinct wavevectors, on a superlattice that is at least 8 Å across.", "The LO–TO splitting is from Born charges and ε∞ found by perturbation theory with r²SCAN.", "The optical frequencies at Γ are without the shift of the longitudinal modes.", "The sums over the modes are given whether or not the crystal survives to each temperature, and leave out anharmonicity and thermal expansion.", "An instability between the calculated wavevectors could be missed, as could a weak one to a uniform strain.", "The Debye temperature is that of a Debye spectrum with the same mean frequency, and can lie far from the usual one, which rests on the sound waves.", "The dispersion's lines are in the reciprocal axes of the conventional cell, and run from Γ up to the wave that doubles the primitive cell. A point with * is interpolated, which is least sure for the lowest branches, and can make a real mode imaginary. At ζ = 0 the longitudinal modes have their shift for that direction. On a superlattice under 10 Å across, a low mode with * can be off by half or more, as one was in our test of HfVGe.", "The vibrations are calculated without spin–orbit coupling, which can shift them with such heavy atoms.", "The remaining notes are on the crystal's structure and ground state.", "Without spin–orbit coupling, the gap in r²SCAN+rVV10 of a compound of Pb, Bi or Po can be far wider than the real one, as it is in PbTe and Bi₂Te₃.", "With spin–orbit coupling a gap in r²SCAN+rVV10 is usually too narrow, so it needn't be nearer the real one than the gap without."], "caution": "Some of these results are doubtful; see the notes after them.", "values": {"has_imaginary_modes": false, "highest_frequency_cm-1": 225, "optical_frequencies_at_gamma_cm-1": [13, 13, 22, 29, 29, 35, 35, 43, 46, 46, 59, 61, 61, 83, 83, 87, 98, 98, 106, 106, 111, 111, 113, 113, 119, 139, 147, 153, 156, 156, 163, 163, 214], "highest_longitudinal_frequency_at_gamma_cm-1": 225, "frequencies_at_zone_boundary_cm-1": {"A": [9, 9, 11, 11, 14, 16, 29, 29, 35, 35, 44, 48, 48, 59, 61, 61, 81, 81, 89, 99, 99, 107, 107, 110, 110, 113, 113, 119, 147, 149, 153, 156, 158, 163, 163, 224], "M": [29, 35, 43, 44, 44, 45, 48, 48, 56, 62, 62, 67, 70, 74, 76, 81, 83, 85, 90, 90, 100, 103, 106, 106, 108, 108, 112, 114, 114, 123, 131, 141, 145, 156, 159, 174], "L": [29, 35, 42, 43, 45, 46, 48, 48, 56, 62, 62, 67, 70, 74, 76, 81, 81, 85, 90, 92, 100, 103, 105, 107, 107, 108, 112, 114, 114, 123, 131, 141, 145, 156, 159, 174]}, "dispersion_cm-1": {"(ζ, 0, 0)": {"ζ = 0": [0, 0, 0, 13, 14, 22, 29, 29, 35, 35, 43, 46, 59, 61, 61, 77, 83, 87, 98, 98, 106, 106, 111, 111, 113, 113, 119, 128, 139, 147, 153, 156, 156, 163, 181, 214], "ζ = 1/4*": [34, 36, 37, 38, 41, 41, 41, 45, 53, 57, 60, 64, 70, 74, 77, 85, 92, 98, 98, 100, 102, 102, 105, 113, 114, 116, 118, 124, 132, 135, 136, 139, 150, 151, 174, 186], "ζ = 1/2": [29, 35, 43, 44, 44, 45, 48, 48, 56, 62, 62, 67, 70, 74, 76, 81, 83, 85, 90, 90, 100, 103, 106, 106, 108, 108, 112, 114, 114, 123, 131, 141, 145, 156, 159, 174]}, "(ζ, ζ, 0)": {"ζ = 0": [0, 0, 0, 13, 14, 22, 29, 29, 35, 35, 43, 46, 59, 61, 61, 77, 83, 87, 98, 98, 106, 106, 111, 111, 113, 113, 119, 128, 139, 147, 153, 156, 156, 163, 181, 214], "ζ = 1/3*": [40, 40, 42, 42, 50, 50, 50, 50, 63, 67, 67, 68, 84, 89, 89, 92, 92, 95, 95, 97, 97, 104, 104, 105, 107, 108, 108, 111, 111, 121, 122, 123, 123, 144, 144, 167], "ζ = 1/2": [29, 35, 43, 44, 44, 45, 48, 48, 56, 62, 62, 67, 70, 74, 76, 81, 83, 85, 90, 90, 100, 103, 106, 106, 108, 108, 112, 114, 114, 123, 131, 141, 145, 156, 159, 174]}, "(0, 0, ζ)": {"ζ = 0": [0, 0, 0, 13, 13, 22, 29, 29, 35, 35, 43, 46, 46, 59, 61, 61, 83, 83, 89, 98, 98, 106, 106, 111, 111, 113, 113, 119, 147, 149, 153, 156, 158, 163, 163, 225], "ζ = 1/4*": [5, 5, 8, 12, 12, 20, 29, 29, 35, 35, 43, 47, 47, 59, 61, 61, 82, 82, 89, 98, 98, 106, 106, 110, 110, 113, 113, 119, 147, 149, 153, 156, 158, 163, 163, 225], "ζ = 1/2": [9, 9, 11, 11, 14, 16, 29, 29, 35, 35, 44, 48, 48, 59, 61, 61, 81, 81, 89, 99, 99, 107, 107, 110, 110, 113, 113, 119, 147, 149, 153, 156, 158, 163, 163, 224]}}, "density_of_states": {"bin_width_cm-1": 20, "percent_of_modes": [0, 8, 19, 13, 16, 23, 11, 7, 3, 1, 0, 0]}, "mean_frequency_cm-1": 91, "mean_frequency_by_element_cm-1": {"Bi": 70, "Ge": 90, "Te": 94, "S": 158}, "debye_temperature_of_the_mean_frequency_K": 175, "widest_gap_cm-1": 0, "zero_point_energy_meV_per_atom": 17.0, "vibrational_free_energy_meV_per_atom": {"50 K": 15, "100 K": 6, "200 K": -26, "298 K": -71, "600 K": -252, "1000 K": -552}, "vibrational_entropy_J_per_K_mol_atoms": {"50 K": 10.0, "100 K": 22.7, "200 K": 38.6, "298 K": 48.3, "600 K": 65.5, "1000 K": 78.2}, "isochoric_heat_capacity_J_per_K_mol_atoms": {"50 K": 14.7, "100 K": 21.3, "200 K": 23.9, "298 K": 24.5, "600 K": 24.8, "1000 K": 24.9}, "isochoric_specific_heat_at_298_K_J_per_g_K": 0.172, "mean_on_site_force_constant_N_per_m": {"Bi": 77, "Ge": 39, "Te": 73, "S": 48}, "rms_displacement_along_one_axis_at_298_K_Å": {"Bi": 0.118, "Ge": 0.138, "Te": 0.105, "S": 0.115}, "rms_displacement_along_one_axis_at_0_K_Å": {"Bi": 0.038, "Ge": 0.054, "Te": 0.04, "S": 0.06}, "rms_displacement_by_axis_at_298_K_Å": {"Bi": {"c": 0.131, "perpendicular to c": 0.111}, "Ge": {"c": 0.145, "perpendicular to c": 0.134}, "Te": {"c": 0.113, "perpendicular to c": 0.102}, "S": {"c": 0.113, "perpendicular to c": 0.117}}}, "structure": {"cell": {"a": 4.302, "c": 24.113}, "sites": [["Bi", "2d", "1/3", "2/3", 0.1562], ["Bi", "2d", "1/3", "2/3", 0.4291], ["Ge", "1a", 0, 0, 0], ["Te", "2c", 0, 0, 0.229], ["Te", "2d", "1/3", "2/3", 0.6437], ["Te", "2d", "1/3", "2/3", 0.9312], ["S", "1b", 0, 0, 0.5]], "relaxed_in": "r²SCAN+rVV10", "starting_structure": "a calculated one, made by putting other elements into a structure from the Materials Project or the Crystallography Open Database and relaxing it with the learned potential PET-OMat"}, "ground_state": {"method": "r²SCAN+rVV10", "program": "dft", "energy_above_hull_meV_per_atom": 18, "magnetic_order": "none"}, "notes_on_the_results": {"notes": ["The zone's boundary is listed only where a wave doubles the cell. The softest mode there has 48% of its kinetic energy on Bi, 42% on Te and 10% on Ge, and moves the atoms mostly perpendicular to c. Ge moves furthest.", "The spectrum has no gap wider than 6 cm⁻¹.", "The displacements are rough, since they rest on long waves that slide layers, chains or molecules past one another."]}, "run_times": {"this_property": ["r²SCAN+rVV10 single point, 47 runs: from 9 s (12 atoms, 200 k-points) to 87 s (24 atoms, 100 k-points) on 16 vCPUs, summing to 42 min.", "r²SCAN DFPT permittivity and Born charges with their ground state (12 atoms, 144 k-points, 288-point k-mesh for the density and further k-points of its own for the field's response): 79 s on 16 vCPUs (AMD EPYC).", "phonopy, phonon spectrum and thermal properties from given force constants (12 atoms): 3 s on 4 vCPUs (AMD EPYC).", "phonopy, phonon density of states from given force constants (12 atoms): 2 s on 4 vCPUs (AMD EPYC).", "phonopy, phonon dispersion from given force constants (12 atoms): 2 s on 4 vCPUs (AMD EPYC).", "Together these used 12 vCPU-hours."]}}